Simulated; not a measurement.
{"formula": "BaCuSF", "space_group": "P4/nmm", "property": "point defect", "of": {"defect": "interstitial F"}, "method": {"name": "HSE06 supercell at one k-point, with the atoms held where r²SCAN left them after a search in PBEsol, and corrected for its size", "program": "VASP 6.6.1, with our DFT code for the band gap and the permittivities, and pydefect 0.10.1 for the correction", "known_error": "This sort of defect wasn't checked systematically, but donors' levels deeper than 0.1 eV were 0.3 eV from measured ones on average, and anion vacancies' 0.5 eV."}, "notes": ["Charges from +1 to −1 were calculated, in a supercell of 64 atoms whose images lie 11.6 Å apart. There, at one mean-value k-point, away from Γ, VASP relaxed eight defect structures with PBEsol, and then, with r²SCAN, the best at each charge that the defect held. A relaxation stops, often at its first step in the second functional, once it is predicted to gain under 4 meV more in the first or 8 meV in the second, and that gain is counted. One that runs out of steps may have up to 50 meV left. The size correction (after Kumagai and Oba) uses a static permittivity of 12.2 to 14.0 by axis.", "Only its likeliest places were calculated, so a lower one may have been missed. Only the nearest neighbours are listed, so longer bonds may be left out.", "The remaining notes are on the crystal's structure and ground state.", "r²SCAN puts Cu's and Ag's filled d levels too high, so such a compound's gap is typically 0.6 to 1.1 eV too narrow, and can close."], "caution": "Some of these results are doubtful; see the notes after them.", "structure": {"origin_choice": 2, "cell": {"a": 4.092, "c": 9.071}, "sites": [["Ba", "2c", 0.25, 0.25, 0.3209], ["Cu", "2a", 0.75, 0.25, 0], ["S", "2c", 0.25, 0.25, 0.8568], ["F", "2b", 0.75, 0.25, 0.5]], "relaxed_in": "r²SCAN", "starting_structure": "a calculated one from the Materials Project"}, "values": {"host_band_gap_eV": 2.76, "stable_charges": [0, -1], "further_charges_may_be_stable": true, "transition_levels": [{"charges": "0/-1", "above_valence_band_eV": null, "below_conduction_band_eV": null}]}, "ground_state": {"method": "r²SCAN", "program": "our DFT code", "energy_above_hull_meV_per_atom": 0, "magnetic_order": "none"}, "notes_on_the_results": {"notes": ["VASP then ran HSE06 on two of the defect's structures and on the perfect cell, with the atoms held. Those are the states that were stable in r²SCAN or might become so, and the hybrid hasn't tested any other charge. The valence-band top is the perfect cell's highest level, moved by r²SCAN's step from its k-point to the true top, and the gap of 2.8 eV is HSE06's by our DFT code.", "As the Fermi level rises through the gap, the defect's charge goes from 0 to −1. (0/−1) isn't settled: at a charge of 0, the search for a trapped hole found only one that has at most a quarter of its orbital on any one atom, and whose depth this method can't give. Such a carrier can still be a small polaron that one atom shares with its neighbours. By r²SCAN or r²SCAN+rVV10, with the self-interaction taken out, most that we examined had over two thirds of their orbital on seven atoms. It isn't known whether the defect can turn positive.", "Counting from the valence-band top, the study from r²SCAN's energies, in the same gap, has (0/−1) not settled.", "At a charge of −1, it has 4 F at 2.56 Å, 5 Ba at 2.77 Å and 1 S at 2.76 Å, and one S atom has moved 0.7 Å away from it.", "In HSE06 some of the charge is in a band at a charge of 0, so that state is left out.", "These further numbers aren't settled. A state at a charge of 0 isn't counted, since some of the charge is in a band. If it is counted, then by HSE06's own states, at 0 and −1, (0/−1) lies 0.12 eV above the valence-band top. The energy of a hole in a wide orbital depends on the cell. At its one k-point, the perfect crystal's highest filled level lies 0.06 eV below the valence-band top, and the hole gains up to 0.11 eV by exchange with itself.", "HSE06 often makes so wide a gap too narrow, by a few tenths of an eV or, in the widest, by over 2 eV, so levels may lie further from one edge or both than is given, and one just inside the true gap may be missed."]}, "run_times": {"this_property": ["Our DFT code, r²SCAN single point (8 atoms, 64 k-points): 16 s on 4 vCPUs (AMD EPYC 7R43).", "Our DFT code, HSE06 single point (8 atoms, 64 k-points): 10 s on 16 vCPUs (AMD EPYC).", "Our DFT code, r²SCAN single point with band energies (8 atoms, 128 k-points, bands at 4 k-points): 4 s on 4 vCPUs (AMD EPYC 9R45).", "Our DFT code, r²SCAN DFPT Γ-point phonons, permittivity and Born charges with their ground state (8 atoms, 100 k-points, further k-points of its own for the field's response): 63 s on 4 vCPUs (Intel Xeon 6975P-C).", "pydefect, finite-size charge corrections, 15 runs: 2 to 4 s each on 4 vCPUs (AMD EPYC), summing to 36 s.", "Its runs, timed or not, include those on the perfect crystal, and the semilocal search for the defect's structures."]}}